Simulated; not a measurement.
{"property": "capture of carriers at a defect's level", "host": "4H-SiC", "formula": "SiC", "space_group": "P6_3mc", "defect": "an interstitial Si", "symbol": "Si_i", "level": "(+4/+3)", "method": "Every value is calculated by DFT, and not measured, in our plane-wave PAW DFT code. Each is under its method's name: the screened hybrid HSE06; DD-r²SCAN, which is r²SCAN with a share of 1/ε∞ = 0.151 of unscreened exact exchange; the middle-range hybrid HISS; or plain r²SCAN, whose gap is too narrow. The cell has 160 sites, on r²SCAN's lattice, with a shifted 2×2×2 k-mesh and smooth cutoffs centred on 390 eV (HSE06, DD-r²SCAN, HISS and r²SCAN). Each charge's start came from a search of many sites, shapes and spins in r²SCAN and HSE06. HSE06 relaxed those starts. To find two states that a downhill path joins, one charge's structure is then given the other charge and relaxed. Each method relaxed both states at those spins, and followed each along the line through the minima, with closed shells kept unpolarised. Lower electronic states were searched for at both minima's structures, and not at the other points. The points take a looser SCF tolerance than the default, which moved a test's energy by under 0.2 meV. Where the carrier leaves its orbital on the defect, the difference of the two curves is extended as a straight line. Levels have Kumagai and Oba's correction (Phys. Rev. B 89, 195205), and count from that method's own band edges. The ions beyond the cell are added, as a second vibration that a point charge displaces, to the relaxation energies, Huang–Rhys factors, light, barriers and cross-sections. Cross-sections follow Alkauskas, Yan and Van de Walle (Phys. Rev. B 90, 075202), on each method's anharmonic curves. All take HSE06's electron–phonon coupling with the bands within 26 meV of the edge, uncorrected for the cell's charge, and a point charge's Sommerfeld factor at HSE06's harmonic mean mass. That analysis is by our own code. There is no spin–orbit coupling, dispersion term, vibrational entropy or narrowing of the gap by vibrations.", "lab_check": {"result": "This kind missed most of the marks that were set before it was compared with measurements. Only its levels passed. The figures are HSE06's, mostly for Si, Ge and GaN, and no gate oxide or silicon nitride was checked.", "levels": "Passed in HSE06 and DD-r²SCAN, and missed in the other two. 55 of 57 were found, and missed by 0.13 eV on average (10% of the gap), and by up to 0.67. DD-r²SCAN's missed by 0.13, HISS's by 0.18 and r²SCAN's by 0.28. Differences within a host missed by 0.14 eV, which is 90% of their mean size, though those over 0.2 eV had the right sign in 93% of pairs. The only three in oxides (Ga₂O₃ and ZnO) were all about 0.4 eV too shallow (34 to 71% of their depth). HSE06's gaps of GaN and AlN are 8% too narrow, and the other hybrids' 5 to 16% too wide. Oxides' gaps may be further off.", "relaxation_energies": "Missed. 20 were too large by 0.17 eV on average (53% of the measured mean), as an offset and not a factor, and the other hybrids' were larger still. In GaN about 0.07 eV of that comes from how the measured ones are defined. Changes within a host were good to 28%, and those over 0.1 eV had the right sign in 96% of pairs. Ten phonon energies were 37% too low, largely as they leave out the ions beyond the cell.", "light": "Missed. All 16 energies were too low, by 0.45 eV on average (17%; DD-r²SCAN's missed by 12% and HISS's by 11%) and by up to 1.3 in ZnO, though changes over 0.2 eV within a host all had the right sign. Ten widths in GaN were within 11% on average, but their order was unreliable.", "cross_sections": "Missed badly. 30 of 44 got a value. The 16 that release under three times their relaxation energy were off by a median factor of 10, and by up to 10⁵. The other 14 were off by a median factor of about 6,000, and by up to 10¹⁰ or more, nearly all too low, as were all 7 at attractive centres.", "barriers": "Missed. The cross-sections' own had a value for only 11, which missed by 0.02 eV on average, or as much as their size. Of the 16 classical barriers on the curves, 8 were under 0.1 eV, and the rest were 0.12 to 2.3 eV. So a high barrier or a small cross-section here doesn't show that the real capture is slow."}, "known_error": "A random sample, of 69 levels of 25 defects, was repeated in HSE06 in a cell about twice as large, at one k-point. In gaps over 2 eV the levels moved by 0.3% of the gap on average, the relaxation energies by 1.5% of their mean and the barriers by 5% of theirs. In narrower gaps those were 1.3%, 7% and 27%, the last mostly in a few cases. Cross-sections typically moved under twofold, but at worst by over 10⁵ (in Ge). By the later, fuller set of those repeats, about one in nine distances between the minima, and one in seven Huang–Rhys factors, moved by 10% or more. Searching 26 crossings in all coordinates changed their barriers by about 20% of their mean, and lowered 5 by over 0.1 eV. In a small cell, VASP's HSE06 repeated 172 sums of the two relaxation energies to 0.3% of their mean in the wider gaps, and to 0.5% in the narrower. In one more it ended in another electronic state, and was 55% higher. A barrier that rests on an extended curve is rough. Searching 47 defects again, with three times the random moves, found a state that was over 0.1 eV lower at 5 of their 154 stable charges (3%), all in oxides.", "definitions": "Q is the mass-weighted distance along the straight line from the higher charge's minimum (x = 0) to the lower's (x = 1). A charge's relaxation energy is its energy at the other's structure above its own minimum. Its phonon energy is from the cell's curvature along Q about that minimum, and its Huang–Rhys factor counts the phonons in its relaxation. A barrier on the curves is the least classical energy at which the two states meet, with the carrier at its band's edge. Tunnelling or a crossing off the line can make a real activation energy far lower, and a repulsive centre's field adds to it. Marcus's is (released − λ)²/4λ, for the mean relaxation energy λ, where the two are within twofold. A capture is inverted if it releases more than the final charge's relaxation energy. Light's energies are vertical ones, between the level and that band's edge. They're given where they lie in the gap and both charges keep the carrier on the defect, and don't show that it glows. A width is at half height, for a Gaussian. It takes one vibration along the line for all those in the cell, and so is narrower than they would give wherever soft and stiff ones both take part. A cross-section is for direct capture by many phonons alone, into one final structure, and is the coefficient over √(3kT/m), with the density-of-states mass. It leaves out capture through excited or hydrogen-like states, other vibrations, Auger capture and light, so a real one can be far larger. The carrier is taken to be in its band, though many oxides trap holes by themselves. A host's atom between the sites, with an empty site beside it, has sometimes just swung aside by about 1 Å, with its bonds whole. A small v is a vacancy.", "notes_with_values_in_HSE06_unless_they_name_another_method": ["Some of these results are doubtful; see the notes after them."], "band_gap_eV": {"HSE06": 3.14, "DD-r²SCAN": 3.5, "HISS": 3.68, "r²SCAN": 2.61}, "level_above_valence_band_eV": {"HSE06": 0.04, "DD-r²SCAN": 0.11, "HISS": 0.25, "r²SCAN": -0.35}, "distance_between_the_minima_u½Å": {"HSE06": 1.04, "DD-r²SCAN": 1.06, "HISS": 1.03, "r²SCAN": 0.98}, "longest_move_of_an_atom_Å": {"HSE06": 0.11, "DD-r²SCAN": 0.12, "HISS": 0.11, "r²SCAN": 0.1}, "part_of_each_relaxation_energy_from_ions_beyond_the_cell_eV": 0.09, "states": [{"charge": 4, "net_spin_μB": 0, "structure_in_HSE06": "One Si lies between the sites, with 3 C at 1.83 Å and 6 Si at 2.34 to 2.41 Å.", "relaxation_energy_eV": {"HSE06": 0.34, "DD-r²SCAN": 0.35, "HISS": 0.38, "r²SCAN": 0.32}, "phonon_energy_meV": {"HSE06": 44, "DD-r²SCAN": 44, "HISS": 48, "r²SCAN": 44}, "Huang_Rhys_factor": {"HSE06": 6.5, "DD-r²SCAN": 6.7, "HISS": 6.8, "r²SCAN": 5.9}}, {"charge": 3, "net_spin_μB": 1, "structure_in_HSE06": "One Si lies between the sites, with 3 C at 1.83 Å and 6 Si at 2.36 to 2.37 Å.", "relaxation_energy_eV": {"HSE06": 0.38, "DD-r²SCAN": 0.39, "HISS": 0.42, "r²SCAN": 0.35}, "phonon_energy_meV": {"HSE06": 48, "DD-r²SCAN": 49, "HISS": 52, "r²SCAN": 49}, "Huang_Rhys_factor": {"HSE06": 6.7, "DD-r²SCAN": 7.0, "HISS": 7.0, "r²SCAN": 6.1}}], "electron_capture": {"reaction": "Si_i(+4) + e⁻ → Si_i(+3)", "centre": "attractive", "energy_released_eV": {"HSE06": 3.1, "DD-r²SCAN": 3.39, "HISS": 3.43, "r²SCAN": 2.96}, "barrier_rests_on_an_extended_curve_in": "HSE06, DD-r²SCAN, HISS and r²SCAN", "barrier_on_the_curves_eV": {"HSE06": "over 2.5", "DD-r²SCAN": "over 2.5", "HISS": "over 2.5", "r²SCAN": "over 2.5"}, "Marcus's_barrier_eV": {"HSE06": "over 2.5", "DD-r²SCAN": "over 2.5", "HISS": "over 2.5", "r²SCAN": "over 2.5"}, "emitted_light_eV": {"HSE06": 2.72, "DD-r²SCAN": 3.0, "HISS": 3.01}, "its_width_at_0_K_eV": {"HSE06": 0.37, "DD-r²SCAN": 0.38, "HISS": 0.39}, "doubts_on_the_cross_section": "In HSE06 the capture releases over three times its relaxation energy, where one vibration gives far too little, and other routes usually take over. An attractive centre often captures much faster through its hydrogen-like states.", "direct_multiphonon_cross_section_at_300_K_cm²": {"HSE06": "under 1e-24", "DD-r²SCAN": "under 1e-24", "HISS": "under 1e-24", "r²SCAN": "under 1e-24"}, "in_HSE06": {"coupling_eV_per_u½Å": 0.038, "coupling_taken_at": "Si_i(+3)", "Sommerfeld_factor_at_300_K": 38.0}}, "hole_capture": {"reaction": "Si_i(+3) + h⁺ → Si_i(+4)", "centre": "repulsive", "energy_released_eV": {"HSE06": 0.04, "DD-r²SCAN": 0.11, "HISS": 0.25, "r²SCAN": -0.35}, "barrier_on_the_curves_eV": {"HSE06": 0.07, "DD-r²SCAN": 0.05, "HISS": 0.01}, "Marcus's_barrier_eV": {"HSE06": 0.07, "DD-r²SCAN": 0.05, "HISS": 0.01, "r²SCAN": 0.35}, "absorbed_light_that_frees_the_carrier_eV": {"HSE06": 0.42, "DD-r²SCAN": 0.5, "HISS": 0.67}, "doubts_on_the_cross_section": "The coupling along the line is very weak, as it is where symmetry forbids it, so other vibrations, or a band just past the edge, may carry the capture. A point charge overstates the repulsion of so heavy or weakly screened a carrier.", "direct_multiphonon_cross_section_at_300_K_cm²": {"HSE06": "under 1e-24", "DD-r²SCAN": "under 1e-24", "HISS": "under 1e-24"}, "in_HSE06": {"coupling_eV_per_u½Å": 0.0009, "coupling_taken_at": "Si_i(+4)", "Sommerfeld_factor_at_300_K": 2.9e-07}}, "agreement_between_methods": {"the_level_lies": {"in the gap's lower half": "HSE06, DD-r²SCAN and HISS", "outside the gap": "r²SCAN"}, "the_lower_barrier_on_the_curves_is": {"the hole's": "HSE06, DD-r²SCAN, HISS and r²SCAN"}, "the_electron's_capture_is": {"inverted": "HSE06, DD-r²SCAN, HISS and r²SCAN"}, "the_hole's_capture_is": {"not inverted": "HSE06, DD-r²SCAN, HISS and r²SCAN"}, "range_of_λ_among_the_hybrids_as_percent_of_its_mean": 10}, "atoms_in_HSE06": {"orbital_that_takes_the_carrier": "By Löwdin's projections at x = 0.5 and one k-point, which can make like atoms differ, it has 38% on Si1 (mostly p), and 4% on the half of the atoms that is furthest from the defect.", "bonds_and_near_distances_that_change_most_Å_from_+4_to_+3": ["Si7–Si1 2.411 → 2.366", "Si6–Si1 2.411 → 2.366", "Si9–C4 1.954 → 1.909", "C3–Si8 2.014 → 1.970", "Si5–Si1 2.410 → 2.366", "C5–Si10 1.952 → 1.909"], "columns": "atom | place at x = 0, in Å from the defect's middle | move to x = 1, in Å | moments at x = 0 and 1, in μB | Bader charges likewise", "nearest_atoms": ["Si1 | 0.00 0.00 0.00 | 0.00 0.00 0.11 | 0.00 0.26 | 2.79 2.27", "C1 | -1.47 0.85 0.67 | -0.03 0.01 0.03 | 0.00 0.04 | -2.97 -2.96", "C2 | 0.00 -1.70 0.67 | 0.00 -0.03 0.03 | 0.00 0.04 | -2.97 -2.96", "C3 | 1.48 0.85 0.67 | 0.03 0.02 0.03 | 0.00 0.04 | -2.97 -2.96", "Si2 | -1.64 0.95 -1.38 | 0.05 -0.03 0.01 | 0.00 0.06 | 2.81 2.79", "Si3 | 0.00 -1.90 -1.38 | 0.00 0.06 0.01 | 0.00 0.06 | 2.81 2.79", "Si4 | 1.65 0.95 -1.37 | -0.05 -0.03 0.01 | 0.00 0.06 | 2.81 2.79", "Si5 | -1.67 -0.97 1.44 | -0.02 -0.01 0.01 | 0.00 0.01 | 2.84 2.83", "Si6 | 1.68 -0.96 1.44 | 0.02 -0.01 0.01 | 0.00 0.01 | 2.85 2.83", "Si7 | 0.01 1.94 1.44 | 0.00 0.02 0.01 | 0.00 0.01 | 2.85 2.83", "C4 | -1.52 -0.88 -1.83 | -0.04 -0.02 -0.04 | 0.00 0.04 | -2.78 -2.80", "C5 | 0.00 1.76 -1.83 | 0.00 0.04 -0.04 | 0.00 0.04 | -2.78 -2.80", "Si8 | 3.13 1.80 1.32 | -0.01 0.00 0.01 | 0.00 0.01 | 2.85 2.86", "Si9 | -1.53 -0.88 -3.78 | -0.01 -0.01 0.00 | 0.00 0.01 | 2.86 2.87", "Si10 | 0.00 1.78 -3.78 | 0.00 0.01 0.00 | 0.00 0.01 | 2.86 2.87"]}, "curves_in_HSE06": {"columns": "x | Q in u½Å | the cell's energy in eV above its own minimum, of Si_i(+4) | of Si_i(+3). Brackets mark a point that the curve leaves out, as one charge's electrons are changing their state there or before it, and a dash one that wasn't obtained.", "points": ["-3.16 | -3.29 | 2.620 | (4.160)", "-2.35 | -2.44 | 1.410 | 2.779", "-1.55 | -1.61 | 0.603 | 1.685", "-0.74 | -0.77 | 0.139 | 0.833", "0.00 | 0.00 | 0.000 | 0.287", "0.25 | 0.26 | 0.016 | 0.164", "0.50 | 0.52 | 0.063 | 0.074", "0.75 | 0.78 | 0.143 | 0.019", "1.00 | 1.04 | 0.255 | 0.000", "1.68 | 1.75 | 0.735 | 0.147", "2.38 | 2.47 | 1.488 | 0.611", "3.06 | 3.19 | 2.523 | 1.409", "3.77 | 3.92 | 3.903 | 2.608"]}, "host_crystal": {"primitive_cell_Å": ["3.0779 0.0000 0.0000", "-1.5390 2.6655 0.0000", "0.0000 0.0000 10.0772"], "supercell_matrix": [[0, 4, 0], [2, -1, -1], [-5, -2, 0]], "nearest_image_Å": 12.3, "means_over_directions_in_r²SCAN": {"optical_permittivity": 6.64, "static_permittivity": 10.0, "mean_longitudinal_optical_phonon_meV": 121}, "masses_of_one_band_and_valley_in_HSE06": {"electron": {"density_of_states": 0.35, "harmonic_mean": 0.34}, "hole": {"density_of_states": 1.6, "harmonic_mean": 0.68}}}, "notes_on_the_results": {"notes_with_values_in_HSE06_unless_they_name_another_method": ["This Si_i(+4) lies 1.45 eV above the lowest that was found at that charge, and so is metastable. The level between the two charges' lowest states is at 1.49 eV from the valence band's edge.", "Si_i(+3) is never the lowest charge (a negative U), by at least 0.31 eV: +4 and +2 are equal at 1.18 eV from the valence band's edge.", "In HSE06, DD-r²SCAN and HISS the charge correction of Si_i(+4) is large or fits poorly, so the level is less sure.", "In r²SCAN the level lies outside the gap, so one of the two charges would give up its carrier to a band."]}, "run_times": ["HSE06 relaxation and search for lower electronic states in our DFT code, 4 runs (161 atoms): 16 to 34 s each on one H200.", "HSE06 in our DFT code: both charges' relaxations, the points of both curves, and the searches for lower electronic states (161 atoms): 131 s on one H200.", "HSE06 relaxation of the perfect supercell, and band edges in the primitive cell, in our DFT code (160 atoms): 12 s on one H200.", "HSE06 electron–phonon couplings with the band edges in our DFT code (161 atoms): 93 s on one H200.", "DD-r²SCAN in our DFT code: both charges' relaxations, the points of both curves, and the searches for lower electronic states (161 atoms): 166 s on one H200.", "DD-r²SCAN relaxation of the perfect supercell, and band edges in the primitive cell, in our DFT code (160 atoms): 15 s on one H100.", "HISS in our DFT code: both charges' relaxations, the points of both curves, and the searches for lower electronic states (161 atoms): 164 s on one H200.", "HISS relaxation of the perfect supercell, and band edges in the primitive cell, in our DFT code (160 atoms): 33 s on one H200.", "r²SCAN in our DFT code: both charges' relaxations, the points of both curves, and the searches for lower electronic states (161 atoms): 997 s on 32 vCPUs (AMD EPYC).", "r²SCAN relaxation of the perfect supercell, and band edges in the primitive cell, in our DFT code (160 atoms): 17 s on 32 vCPUs (AMD EPYC)."]}